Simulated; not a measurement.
{"formula": "ZnMn2SnO6", "space_group": "R3", "property": "magnetic ground state among collinear orders", "method": {"name": "r²SCAN+U (U = 1.7 eV on Mn)", "program": "dft", "known_error": "On oxides and halides with a U in our tests, it told rightly whether a magnet has a net moment or is an antiferromagnet in 158 of 184, missed measured ordered moments by 0.3 μB on average, and gave an order to 10 of 11 that really have none. Its competing phases and elements may have used one too. Put on one zero, their energies agreed within 0.13 meV per atom in nine of ten, but about one magnetic run in fifty ended in another state."}, "notes": ["The moments are spins alone, and a site's is that within a sphere whose radius is about 0.4 of its atom's shortest bond.", "A label such as Mn1 counts that element's sites, in the structure's order.", "The values with spin–orbit coupling rest on a further run, with no atom moved and the spins started along c. All the others leave it out.", "In our tests on oxides, the gap in r²SCAN with a U missed measured ones by 0.5 eV on average, and was about as often too wide as too narrow."], "caution": "Some of these results are doubtful; see the notes after them.", "values": {"magnetic_order": "ferromagnetic", "kind_of_order_is_decided_in_this_method": true, "net_moment_μB_per_formula_unit": 8.0, "magnetisation_T": 0.86, "site_moments_μB": {"Mn1": 2.96, "Mn2": 4.04}, "with_spin_orbit": {"sizes_of_spin_moments_μB": {"Mn": {"from": 2.96, "to": 4.04}}, "net_spin_moment_μB_per_formula_unit": 8.0}, "without_it_on_the_same_k_points": {"sizes_of_spin_moments_μB": {"Mn": {"from": 2.96, "to": 4.04}}, "net_spin_moment_μB_per_formula_unit": 8.0}, "list_of_orders": [{"order": "parallel spins", "energy_meV_per_magnetic_atom": 0}, {"order": "spins opposed in 1/6 of the Mn1–Mn2 pairs at 3.68 Å and 1/6 at 3.92 Å", "energy_meV_per_magnetic_atom": 12.9}, {"order": "spins opposed in 1/3 of the Mn1–Mn2 pairs at 3.68 Å and 1/3 at 3.92 Å", "energy_meV_per_magnetic_atom": 29}, {"order": "spins opposed in all of the Mn1–Mn2 pairs at 3.68 Å and none at 3.92 Å", "energy_meV_per_magnetic_atom": 32}]}, "structure": {"cell": {"a": 5.172, "c": 14.081}, "sites": [["Zn", "3a", 0, 0, 0], ["Mn", "3a", 0, 0, 0.2112], ["Mn", "3a", 0, 0, 0.7251], ["Sn", "3a", 0, 0, 0.5186], ["O", "9b", 0.0356, 0.6971, 0.2818], ["O", "9b", 0.0405, 0.376, 0.7905]], "relaxed_in": "r²SCAN+U (U = 1.7 eV on Mn)", "starting_structure": "a calculated one from the Alexandria database"}, "ground_state": {"method": "r²SCAN+U", "program": "dft", "energy_above_hull_meV_per_atom": 88}, "notes_on_the_results": {"notes": ["By their coarse meshes of k-points, the list's energies can be several meV off.", "This is the lowest state found from nine collinear starts. The list's distances and energies, per Mn, are from rougher runs with fewer k-points, on the structure relaxed from parallel spins. An order that turns over less often, as with two layers up and two down, lies closer to parallel spins, at +12.9 meV per Mn in the rougher runs, but isn't counted as the best other state. The list leaves out further states, from +34 up."]}}